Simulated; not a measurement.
{"formula": "AuPSe4", "space_group": "P-1", "property": "Bader charges", "method": {"name": "r²SCAN+rVV10, with Bader's analysis of the density", "program": "our DFT code", "known_error": "In our tests on over 100 crystals, our DFT code's and VASP's mean charges of an element differed by 0.01 e in the median, and by about 0.3 e at most, in perchlorates, where our DFT code's match a calculation with all the electrons."}, "notes": ["A Bader charge is not an oxidation state: in a salt it's usually smaller, and in an alloy it also counts how the atoms share the space.", "Our own script averages the atoms' charges, and gives any maximum of the density on a bond between two like atoms of a non-metal or metalloid to those atoms.", "The values leave out spin–orbit coupling."], "caution": "The crystal's structure or ground state is in some doubt; see the notes after the results.", "structure": {"cell": {"a": 6.006, "b": 7.305, "c": 8.067, "alpha": 82.4, "beta": 96.17, "gamma": 80.42}, "sites": [["Au", "1a", 0, 0, 0], ["Au", "1h", 0.5, 0.5, 0.5], ["P", "2i", 0.1959, 0.7225, 0.739], ["Se", "2i", 0.1219, 0.2545, 0.1452], ["Se", "2i", 0.1552, 0.7496, 0.4615], ["Se", "2i", 0.331, 0.9574, 0.8402], ["Se", "2i", 0.4295, 0.4465, 0.7984]], "relaxed_in": "r²SCAN+rVV10", "starting_structure": "a calculated one from the Open Quantum Materials Database"}, "values": {"mean_charges_e": {"Au": 0.19, "P": 0.53, "Se": -0.18}, "mean_basin_volumes_Å3": {"Au": 25.8, "P": 15.2, "Se": 31.9}}, "ground_state": {"method": "r²SCAN+rVV10", "program": "our DFT code", "energy_above_hull_meV_per_atom": 0, "magnetic_order": "none"}, "notes_on_the_results": {"notes": ["The remaining notes are on the crystal's structure and ground state.", "The crystal's relaxation moved far from the starting structure.", "At its size, the gap in r²SCAN+rVV10 is typically 20 to 40% too narrow, by our tests, and can be under half the real one."]}, "run_times": {"this_property": ["Our DFT code, r²SCAN+rVV10 single point with Bader charges (12 atoms, 120 k-points): 19 s on 16 vCPUs (AMD EPYC)."]}}